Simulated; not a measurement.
{"formula": "CuCdVO4", "space_group": "Cmcm", "property": "relaxed structure and formation energy", "method": {"name": "r²SCAN", "program": "dft", "known_error": "On oxides and halides in our tests, it missed measured formation enthalpies by 0.07 eV per atom and volumes by 1% on average. Its competing phases and elements may have used any of our builds. Put on one zero, their energies agreed within 0.13 meV per atom in nine of ten, but about one magnetic run in fifty ended in another state."}, "notes": ["A learned potential took the relaxation's first steps, and DFT finished it. No distortion of lower symmetry was looked for, except any that an order of spins or orbitals brings, so the crystal may be unstable against one.", "The hull is built from a list of measured and predicted phases of these elements, in the same method. Most of those were relaxed by a learned potential and then loosely by DFT, which in a few left the potential's cell as it was.", "In our tests the cohesive energies of 22 transition metals missed by 0.4 eV per atom on average, and a compound carries its elements' errors in proportion.", "A label such as O1 counts that element's sites, in the structure's order.", "The formation energy is relative to fcc Cu, hcp Cd, bcc V and O₂ molecules.", "Our list of phases has no other structure of this formula, so none was compared.", "r²SCAN binds monovalent Cu in oxides too weakly against divalent Cu and the metal, by about 0.1 eV for each Cu atom in our test against measurement. So it makes Cu₂O unstable against CuO and Cu, though the real one is stable.", "r²SCAN puts Cu's and Ag's filled d levels too high, so such a compound's gap is typically 0.8 to 1.5 eV too narrow, and can close."], "structure": {"cell": {"a": 5.982, "b": 8.996, "c": 6.492}, "sites": [["Cu", "4c", 0, 0.3075, 0.25], ["Cd", "4a", 0, 0, 0], ["V", "4c", 0, 0.6344, 0.25], ["O", "8f", 0, 0.2585, 0.5323], ["O", "8g", 0.2333, 0.5174, 0.25]], "relaxed_in": "r²SCAN", "before_relaxation": {"source": "a measured one from the Crystallography Open Database", "space_group": "Cmcm", "cell": {"a": 5.921, "b": 9.065, "c": 6.635}, "sites": [["Cu", "4c", 0, 0.3126, 0.25], ["Cd", "4a", 0, 0, 0], ["V", "4c", 0, 0.6392, 0.25], ["O", "8f", 0, 0.2533, 0.5423], ["O", "8g", 0.2386, 0.5253, 0.25]]}}, "values": {"formation_energy_eV_per_atom": -1.789, "energy_above_hull_meV_per_atom": 27, "cohesive_energy_eV_per_atom": 4.79, "band_gap_eV": 1.19, "gap_is_direct": false, "least_direct_gap_eV": 1.27, "density_g_per_cm3": 5.53, "volume_Å3_per_atom": 12.48, "magnetic_order": "none", "dimensions_of_bonding": 3, "is_polar": false, "nearest_neighbours_Å": {"V–O": 1.71, "Cu–O": 1.88, "Cd–O": 2.28}, "neighbours": {"Cu": "4 O (2 at 1.88 and 2 at 2.35 Å, the nearest two 153° apart) [CuO₄, with angles of 73, 101 and 153°]", "Cd": "6 O (4 at 2.28 and 2 at 2.34 Å) [CdO₆ octahedron]", "V": "4 O (2 at 1.71 and 2 at 1.75 Å) [VO₄ tetrahedron]", "O1": "1 V at 1.71 Å, 1 Cu at 1.88 Å (V–O–Cu 132°) and 1 Cd at 2.34 Å", "O2": "1 V at 1.75 Å, 2 Cd at 2.28 Å and 1 Cu at 2.35 Å"}, "shortest_distances_of_other_pairs_Å": {"Cu–V": 2.94, "Cu–Cd": 3.21, "Cd–Cd": 3.25, "Cd–V": 3.61}, "lowest_mixture_of_other_formulas": [{"formula": "Cd2V2O7", "space_group": "C2/m", "share_of_atoms": 0.786, "formation_energy_eV_per_atom": -2.172, "structure_is_from": "the Materials Project"}, {"formula": "CuO", "space_group": "C2/c", "share_of_atoms": 0.143, "formation_energy_eV_per_atom": -0.771, "structure_is_from": "the Materials Project"}, {"formula": "Cu", "share_of_atoms": 0.071}], "energy_above_that_mixture_meV_per_atom": 27}, "measured": ["Measured at an unlisted temperature: a = 5.921 Å, b = 9.065 Å and c = 6.635 Å (Zeitschrift für Naturforschung B 50, 871, 1995; COD 2002682). The relaxed volume is 1.9% smaller. In the measured cell, the relaxed fractional coordinates put every atom within 0.09 Å of its measured place. One Cu atom's 4 nearest O in the measured crystal lie at a mean of 2.20 Å, and in the relaxed one the same atoms lie at a mean of 2.12 Å. Either the calculation or the measurement may be at fault, since published coordinates are often much less sure than the cell.", "Measured: volume 12.72 Å³/atom (diffraction)."], "notes_on_the_results": {"notes": ["Through its 4 O, Cu shares an edge with 1 V, and corners with 6 Cd and 2 V. Through its 6 O, Cd shares edges with 2 Cd, and corners with 6 Cu and 6 V. Through its 4 O, V shares an edge with 1 Cu, and corners with 2 Cu and 6 Cd.", "The relaxed crystal is itself among the listed phases, one from the Materials Project, and the Materials Project or the COD lists a sample in its space group.", "No lower state came from starting with parallel or opposed spins.", "The band gap is indirect, from a point near k = (0, 1, 0.3) to Γ. The least direct gap lies at a point near k = (0, 1, 0.2). Here k is in the reciprocal axes of the conventional cell."]}, "run_times": {"relaxation_and_ground_state": ["r²SCAN single point, 4 runs (14 atoms): from 7 s (45 k-points, light settings) to 16 s (240 k-points) on 4 vCPUs (AMD EPYC), summing to 50 s.", "r²SCAN relaxation (14 atoms, 48 k-points, 6 steps): 17 s on 4 vCPUs (AMD EPYC).", "r²SCAN single point with band energies, 2 runs (14 atoms, 48 k-points): 10 s (bands at 18 k-points) and 17 s (bands at 76 k-points) on 4 vCPUs (AMD EPYC).", "Together these used 6.3 vCPU-minutes."]}}